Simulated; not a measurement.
{"formula": "HfCrAl6", "space_group": "P4/mmm", "property": "magnetocrystalline anisotropy and orbital moments", "method": {"name": "r²SCAN with spin–orbit coupling, in the projected form, by second variation, summed by tetrahedra", "program": "dft", "known_error": "On 20 ferromagnetic metals in our tests, given their measured structures and orders, it had the measured easy direction for 16 and the anisotropy constant within a factor of two for 10, but another order can reverse its sign. r²SCAN has no unique form for spins that can tilt. On 60 random magnets with small cells, in the DFT code but with smearing, older PAW data and coarser k-meshes, the spin–orbit part in its multicollinear form, which we trust less, differed from the projected form's by a median of 21%, and had the other sign for 6. In the projected form, second variation came within 10% of self-consistent runs for 56 of the 58 of those that had both."}, "notes": ["With so heavy an element, second variation can be a third off a self-consistent result.", "The anisotropy is for 0 K, and includes the dipolar energy. We haven't tested the orbital moments against measurements.", "An element's sites are numbered as they come in the structure.", "The remaining notes are on the crystal's structure and ground state.", "r²SCAN puts the magnetic metals Cr, Fe and Co too low in energy beside many of their compounds, so one that has been made can seem unstable, most of all where that element is among its competing phases.", "r²SCAN can give a metal moments that are too large, or that the real one lacks, and can choose the wrong order."], "values": {"anisotropy_constant_MJ_per_m3": -0.57, "anisotropy_energy_meV_per_magnetic_atom": -0.45, "easy_plane_at_right_angles_to": "c", "direction_is_clear_of_the_k_point_error": true, "field_that_turns_it_out_of_the_plane_T": 4.9, "spin_magnetisation_T": 0.29, "orbital_moments_μB": {"spins along c": {"Hf": -0.005, "Cr": 0.01}, "spins along a": {"Hf": -0.011, "Cr": 0.015}}}, "structure": {"cell": {"a": 3.987, "c": 7.986}, "sites": [["Hf", "1a", 0, 0, 0], ["Cr", "1b", 0, 0, 0.5], ["Al", "1c", 0.5, 0.5, 0], ["Al", "1d", 0.5, 0.5, 0.5], ["Al", "4i", 0, 0.5, 0.2629]], "relaxed_in": "r²SCAN", "starting_structure": "a calculated one from the Alexandria database"}, "ground_state": {"method": "r²SCAN", "program": "dft", "energy_above_hull_meV_per_atom": 41, "magnetic_order": "ferromagnetic"}, "notes_on_the_results": {"notes": ["Spin–orbit coupling is added to the collinear state by second variation. In r²SCAN the spin moments within atomic spheres are Hf 0.03, Cr 3.04, Al2 −0.04, Al3 −0.03 μB.", "The spins lie in the plane at right angles to c. Along c they cost 0.45 meV per magnetic atom more, so K = −0.57 MJ/m³, to within about 0.03 from the k-points and how they are summed.", "In meV per magnetic atom, the energy along a less that along c is made of −0.42 from spin–orbit coupling in second variation with smearing, +0.00 from removing the smearing and −0.03 from the dipolar fields between the atoms (without a sample's shape). Half the change in each element's spin–orbit energy is Hf −0.29, Cr −0.07, Al −0.02. That splits what two elements cause together equally between them, and would add up to the first part if second order were exact.", "Orbital moments are means over a site's atoms, projected on orthogonalised (Löwdin) atomic orbitals, in second variation, and positive where parallel to the atom's spin.", "As a magnet it has no easy axis, and so no magnetic hardness.", "The dipolar part is summed over the spin density of the run without spin–orbit coupling. It leaves out each atom's field on itself, taking an atom to be all the points that lie nearest to it.", "In its projected form, r²SCAN sees the spin density only along the direction that is being tested, so a tilt of the spins away from that direction has no exchange field.", "The finest k-mesh has 3,456 points. The directions' energies are summed on it by tetrahedra, which have no smearing but converge more slowly with the k-mesh. The density, the spin and orbital moments and the elements' shares have a Gaussian smearing of 0.1 eV. The PAW data and the cutoff, of 528 eV, are the defaults of the DFT code."]}, "run_times": {"this_property": ["r²SCAN single point (8 atoms, 432 k-points, spin-polarised): 22 s on 4 vCPUs (Intel Xeon).", "NumPy and SciPy, dipolar sum over the spin density: 5 s on 4 vCPUs (Intel Xeon).", "r²SCAN single point with force-theorem magnetic anisotropy, continued from the converged state (8 atoms, 432 k-points, 3,456-point k-mesh for the non-self-consistent bands, spin-polarised): 3.0 min on 4 vCPUs (Intel Xeon).", "Together these used 14 vCPU-minutes."]}}